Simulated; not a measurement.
{"formula": "MoGa3", "space_group": "C2/m", "property": "relaxed structure and formation energy", "method": {"name": "r²SCAN", "program": "dft", "known_error": "On alloys and other crystals with few anions or none in our tests, it missed measured formation enthalpies by 0.05 eV per atom and volumes by 1.5% on average. Its competing phases and elements may have used any of our builds. Put on one zero, their energies agreed within 0.13 meV per atom in nine of ten, but about one magnetic run in fifty ended in another state."}, "notes": ["A learned potential took the relaxation's first steps, and DFT finished it. No distortion of lower symmetry was looked for, except any that an order of spins or orbitals brings, so the crystal may be unstable against one.", "The hull is built from a list of measured and predicted phases of these elements, in the same method. Most of those were relaxed by a learned potential and then loosely by DFT, which in a few left the potential's cell as it was.", "In our tests the cohesive energies of 22 transition metals missed by 0.4 eV per atom on average, and a compound carries its elements' errors in proportion.", "A label such as Mo1 counts that element's sites, in the structure's order.", "The formation energy is relative to bcc Mo and α-Ga.", "Our list of phases has no other structure of this formula, so none was compared."], "caution": "Some of these results are doubtful; see the notes after them.", "structure": {"cell": {"a": 16.3, "b": 3.586, "c": 8.44, "beta": 100.87}, "sites": [["Mo", "4i", 0.0733, 0, 0.1835], ["Mo", "4i", 0.3038, 0, 0.2697], ["Ga", "4i", 0.067, 0, 0.6979], ["Ga", "4i", 0.1884, 0, 0.4826], ["Ga", "4i", 0.1893, 0, 0.9752], ["Ga", "4i", 0.3129, 0, 0.7753], ["Ga", "4i", 0.4335, 0, 0.5658], ["Ga", "4i", 0.4387, 0, 0.0766]], "relaxed_in": "r²SCAN", "before_relaxation": {"source": "a guess, made by putting other elements into another crystal's structure, and relaxing or resizing it with learned potentials", "space_group": "C2/m", "cell": {"a": 16.392, "b": 3.554, "c": 8.474, "beta": 101.9}, "sites": [["Mo", "4i", 0.0734, 0, 0.1835], ["Mo", "4i", 0.3064, 0, 0.2707], ["Ga", "4i", 0.0642, 0, 0.6957], ["Ga", "4i", 0.1891, 0, 0.4802], ["Ga", "4i", 0.1894, 0, 0.975], ["Ga", "4i", 0.3115, 0, 0.7748], ["Ga", "4i", 0.4318, 0, 0.5681], ["Ga", "4i", 0.4393, 0, 0.0744]]}}, "values": {"formation_energy_eV_per_atom": -0.14, "energy_above_hull_meV_per_atom": 38, "cohesive_energy_eV_per_atom": 3.68, "band_gap_eV": 0.0, "states_at_fermi_level_per_eV_per_atom": 0.03, "unenhanced_sommerfeld_coefficient_mJ_per_K2_per_mol_of_atoms": 0.07, "density_g_per_cm3": 8.37, "volume_Å3_per_atom": 15.14, "magnetic_order": "none", "dimensions_of_bonding": 3, "is_polar": false, "nearest_neighbours_Å": {"Mo–Ga": 2.56, "Ga–Ga": 2.58}, "neighbours": {"Mo1": "11 Ga at 2.56 to 2.85 Å", "Mo2": "12 Ga at 2.59 to 2.97 Å [cuboctahedron]", "Ga1 and Ga5": "8 Ga at 2.62 to 2.93 Å and 3 Mo at 2.66 to 2.95 Å", "Ga2 and Ga3": "8 Ga at 2.65 to 2.93 Å and 4 Mo at 2.74 to 2.85 Å [cuboctahedron]", "Ga4": "4 Mo (2 at 2.56 and 2 at 2.59 Å) and 8 Ga at 2.77 to 2.95 Å [cuboctahedron]", "Ga6": "6 Ga at 2.58 to 2.95 Å and 5 Mo (2 at 2.81, 2 at 2.85 and 1 at 2.97 Å)"}, "shortest_distances_of_other_pairs_Å": {"Mo–Mo": 3.54}, "lowest_mixture_of_other_formulas": [{"formula": "MoGa4", "space_group": "Im-3m", "share_of_atoms": 0.625, "formation_energy_eV_per_atom": -0.175, "structure_is_by_analogy": true}, {"formula": "MoGa2", "space_group": "Cmcm", "share_of_atoms": 0.375, "formation_energy_eV_per_atom": -0.184, "structure_is_from": "Alexandria"}], "energy_above_that_mixture_meV_per_atom": 38}, "notes_on_the_results": {"notes": ["The states at the Fermi level are averaged over about 0.1 eV. Its bands overlap so little that this average may be what gives it most of them, so they and the Sommerfeld coefficient are only rough.", "The relaxed crystal is itself among the listed phases, one built by analogy with a form of MoAl₃.", "No moments survive from a start with parallel spins.", "It has no gap, as the valence and conduction bands overlap, by at least 0.07 eV.", "Its bands, in r²SCAN, touch or overlap only slightly, and that functional can close a real gap."]}, "run_times": {"relaxation_and_ground_state": ["The learned potential PET-MAD, first guess at the structure, which DFT may not use (16 atoms): 9 s on 4 vCPUs (AMD EPYC).", "r²SCAN single point (16 atoms, 60 k-points, spin-polarised): 47 s on 4 vCPUs (Intel Xeon).", "r²SCAN single point, 3 runs (16 atoms): from 15 s (150 k-points, spin-polarised, light settings) to 25 s (400 k-points) on 16 vCPUs (Intel Xeon), summing to 56 s.", "r²SCAN relaxation (16 atoms, 192 k-points, 6 steps): 30 s on 16 vCPUs (Intel Xeon).", "r²SCAN single point with band energies, 3 runs (16 atoms, 192 k-points): from 18 s (bands at 25 k-points) to 31 s (bands at 282 k-points) on 16 vCPUs (Intel Xeon), summing to 74 s.", "Together these used 46 vCPU-minutes."]}}